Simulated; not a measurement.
{"material": "amorphous Si₆₉Mg₃₁ oxynitride with 39% N", "family": "silicate glasses and oxynitrides", "design": {"base": "Si", "second": "Mg", "second_percent": 31, "third": null, "third_percent": 0, "fourth": null, "fourth_percent": 0, "nitrogen": 39}, "nominal_atomic_percent": {"Mg": 12.84, "N": 22.85, "O": 35.73, "Si": 28.58}, "method": "One cell of this glass, which learned potentials quenched from the melt and DFT then relaxed. One cell's values scatter about the glass's. Springs kept the hot anions from pairing. So fast a quench leaves more disorder than a real glass has, and the composition may really crystallise or unmix. VASP then calculated the cells in r²SCAN+rVV10 at one k-point, without spin. A cell counts as relaxed if no force is over 0.15 eV/Å. A learned potential proposes how the ions follow a strain or a field, and directions in which it slides are pinned. That can leave one cell's modulus a fifth too high. The moduli are Voigt's averages, an upper bound. Neighbours are counted within 1.32 times the cation's usual distance to its three nearest anions, and their means are over the cations. The mean bond length averages each kind of bond's median. The formation energy is from the elements' crystals and molecules, whose runs had their own cutoff and k-meshes, with no correction. The electrons' responses are plain r²SCAN's. The spectrum is of independent electrons on a finer mesh, with the empty bands raised by HSE06's shift. Tauc's line is fitted where α is 30,000 to 200,000 per cm, and no gap is given where it ends well below the cells' lowest transitions. The index is at 633 nm, from ε∞ in a finite field, with that spectrum's dispersion.", "check_against_measurements": {"summary": "Against measurements on dense films and bulk glasses of oxides and oxynitrides, this method's mean error, and its root-mean-square error in a change, were: density 1% low and 5% (45 cases); Young's modulus 18% low and 21% (29 cases); index 1% high and 3% (34 cases); dielectric constant κ 3% low and 37% (76 cases); Tauc gap 13% low and 23% (31 cases, and 1 with no value). Over amorphous materials of all sorts, they were 1% high and 2% for 50 bond lengths, and 1% high and 13% for 53 coordination numbers. No formation energy or thermal conductivity was compared.", "properties": {"density": {"bar": "met", "least_change_taken_as_resolved": "12%"}, "Young's modulus": {"bar": "missed, with an error in a change of 21% (23% among films), against a bar of 11% and 64% for predicting no change", "least_change_taken_as_resolved": "26%"}, "refractive index": {"bar": "missed, with an error in a change of 4.1% among films, against a bar of 3.5% and 19% for predicting no change", "least_change_taken_as_resolved": "7%"}, "dielectric constant κ": {"bar": "missed, with an error in a change of 37% (45% among films), against a bar of 15% and 90% for predicting no change", "least_change_taken_as_resolved": "45%"}, "Tauc gap": {"bar": "missed, with an error in a change of 23%, against a bar of 9% and 39% for predicting no change", "least_change_taken_as_resolved": "26%"}, "mean bond length": {"bar": "missed, with an error in a change of 2.7% among films, against a bar of 2% and 22% for predicting no change", "least_change_taken_as_resolved": "4%"}, "mean coordination number": {"bar": "missed, with an error in a change of 13% (15% among films), against a bar of 10% and 69% for predicting no change", "least_change_taken_as_resolved": "17%"}}}, "atoms_in_the_cell": {"Mg": 13, "N": 22, "O": 34, "Si": 27}, "density_g_per_cm3": 2.897, "youngs_modulus_gpa": 143.957, "mean_coordination": 4.25, "mean_bond_length_angstrom": 1.828, "formation_energy_ev_per_atom": -2.222, "static_dielectric_constant": 8.206, "refractive_index": 1.763, "tauc_gap_ev": 5.45, "bulk_modulus_gpa": 90.818, "shear_modulus_gpa": 58.244, "electronic_dielectric_constant": 3.047, "hse06_gap_between_levels_at_gamma_ev": 4.417, "failures": [], "structure_from_the_learned_potential": {"cubic_cell_side_angstrom": 10.353, "positions_angstrom": {"Mg": [[5.301, 3.182, 9.709], [0.671, 3.897, 9.661], [6.659, 5.317, 1.799], [7.154, 10.012, 8.072], [2.719, 8.003, 8.173], [5.113, 9.108, 4.87], [1.079, 2.075, 6.947], [6.554, 8.412, 1.091], [3.512, 8.802, 2.439], [0.17, 4.11, 1.955], [1.82, 5.968, 3.402], [0.223, 7.37, 5.536], [3.336, 4.064, 1.813]], "N": [[8.422, 1.761, 10.175], [5.797, 0.306, 6.678], [8.539, 6.867, 4.65], [2.003, 1.246, 4.766], [0.272, 6.866, 10.288], [7.029, 3.923, 8.979], [3.374, 9.377, 6.337], [4.938, 4.092, 7.259], [6.308, 5.369, 3.764], [7.192, 9.319, 4.409], [7.276, 0.192, 1.952], [8.526, 6.619, 8.952], [4.62, 2.276, 5.139], [9.743, 0.545, 3.572], [0.587, 5.186, 7.987], [7.212, 2.682, 6.493], [3.07, 7.05, 9.957], [9.218, 4.501, 0.396], [0.608, 7.947, 7.637], [8.117, 6.828, 1.586], [5.463, 6.508, 8.494], [9.096, 10.295, 8.212]], "O": [[3.054, 6.073, 7.378], [7.213, 8.046, 6.928], [4.076, 10.334, 3.728], [4.88, 6.442, 5.702], [4.305, 4.599, 0.094], [1.584, 10.316, 2.129], [1.787, 5.102, 1.21], [0.456, 0.256, 10.237], [9.401, 8.974, 5.889], [5.679, 1.184, 10.201], [4.21, 9.813, 8.773], [3.506, 1.667, 7.495], [7.42, 1.567, 4.441], [3.053, 0.91, 0.176], [3.565, 2.35, 2.572], [0.979, 0.06, 6.745], [2.046, 7.517, 2.105], [1.164, 2.58, 0.856], [0.665, 3.161, 3.469], [9.889, 2.183, 5.609], [6.808, 8.657, 9.426], [3.635, 5.258, 3.445], [4.732, 9.334, 1.023], [2.361, 3.672, 6.491], [9.807, 8.448, 2.778], [0.183, 2.287, 8.605], [7.269, 5.297, 6.475], [5.588, 6.647, 0.863], [8.53, 4.114, 4.53], [1.34, 8.993, 4.441], [10.262, 5.836, 2.961], [4.673, 7.699, 3.573], [1.411, 5.904, 5.363], [6.853, 3.092, 1.103]], "Si": [[4.54, 6.228, 10.067], [1.742, 5.242, 6.791], [8.05, 3.449, 10.186], [3.583, 1.509, 3.893], [4.845, 6.158, 4.042], [0.457, 9.632, 3.119], [7.033, 7.339, 8.489], [2.061, 10.036, 5.527], [8.39, 2.729, 5.303], [9.036, 6.246, 0.254], [4.221, 0.142, 7.281], [6.716, 4.042, 7.386], [4.653, 5.822, 7.166], [10.291, 6.673, 8.578], [1.821, 6.698, 0.694], [3.875, 2.983, 6.519], [7.564, 5.423, 4.841], [9.138, 6.964, 2.929], [6.132, 1.614, 5.684], [7.961, 8.312, 5.459], [1.55, 1.032, 0.805], [7.95, 0.158, 3.477], [7.1, 1.39, 0.853], [9.712, 1.051, 9.301], [0.439, 1.813, 4.194], [4.408, 0.07, 10.3], [10.141, 9.402, 7.32]]}}, "structure_relaxed_by_dft": {"cubic_cell_side_angstrom": 10.335, "positions_angstrom": {"Mg": [[5.304, 3.176, 9.743], [0.67, 3.904, 9.648], [6.638, 5.291, 1.797], [7.133, 10.017, 8.089], [2.712, 7.987, 8.142], [5.104, 9.066, 4.868], [1.102, 2.061, 6.949], [6.53, 8.394, 1.101], [3.501, 8.788, 2.443], [0.162, 4.097, 1.958], [1.807, 5.951, 3.395], [0.216, 7.364, 5.518], [3.318, 4.056, 1.815]], "N": [[8.422, 1.761, 10.172], [5.79, 0.304, 6.672], [8.521, 6.855, 4.65], [2.017, 1.247, 4.757], [0.263, 6.863, 10.269], [7.008, 3.925, 8.975], [3.367, 9.332, 6.332], [4.932, 4.088, 7.234], [6.295, 5.344, 3.762], [7.174, 9.315, 4.409], [7.266, 0.183, 1.951], [8.506, 6.624, 8.939], [4.627, 2.277, 5.117], [9.745, 0.552, 3.553], [0.575, 5.178, 7.97], [7.21, 2.666, 6.49], [3.045, 7.042, 9.934], [9.202, 4.501, 0.401], [0.602, 7.929, 7.609], [8.085, 6.819, 1.586], [5.44, 6.511, 8.478], [9.079, 10.286, 8.193]], "O": [[3.046, 6.059, 7.354], [7.192, 8.04, 6.921], [4.068, 10.299, 3.736], [4.876, 6.453, 5.687], [4.27, 4.589, 0.084], [1.601, 10.299, 2.119], [1.773, 5.104, 1.224], [0.475, 0.252, 10.209], [9.385, 8.965, 5.871], [5.684, 1.171, 10.174], [4.212, 9.79, 8.761], [3.483, 1.651, 7.461], [7.424, 1.568, 4.423], [3.06, 0.934, 0.152], [3.573, 2.328, 2.545], [0.989, 0.06, 6.732], [2.024, 7.52, 2.113], [1.157, 2.581, 0.864], [0.696, 3.181, 3.485], [9.888, 2.172, 5.608], [6.788, 8.65, 9.426], [3.618, 5.241, 3.444], [4.712, 9.318, 1.03], [2.354, 3.664, 6.478], [9.77, 8.442, 2.782], [0.184, 2.297, 8.594], [7.259, 5.287, 6.47], [5.571, 6.622, 0.858], [8.526, 4.104, 4.522], [1.341, 8.973, 4.427], [10.233, 5.83, 2.95], [4.673, 7.68, 3.546], [1.403, 5.902, 5.349], [6.828, 3.088, 1.099]], "Si": [[4.515, 6.222, 10.044], [1.73, 5.227, 6.774], [8.044, 3.446, 10.166], [3.592, 1.503, 3.881], [4.836, 6.141, 4.031], [0.466, 9.611, 3.101], [7.01, 7.335, 8.48], [2.074, 10.014, 5.51], [8.39, 2.722, 5.302], [9.011, 6.247, 0.259], [4.214, 0.126, 7.263], [6.707, 4.025, 7.377], [4.648, 5.813, 7.146], [10.269, 6.668, 8.563], [1.805, 6.7, 0.696], [3.872, 2.977, 6.495], [7.553, 5.407, 4.837], [9.104, 6.954, 2.926], [6.132, 1.603, 5.668], [7.94, 8.303, 5.454], [1.564, 1.034, 0.801], [7.95, 0.156, 3.473], [7.097, 1.385, 0.858], [9.703, 1.051, 9.285], [0.456, 1.819, 4.189], [4.406, 0.068, 10.281], [10.125, 9.392, 7.303]]}}, "run_times": ["melt and quench on the learned potential PET-MAD-S 1.6 (with VASP's single points, to correct its pressure), 6 runs (96 to 104 atoms): 2,822 to 6,201 s each on 4 vCPUs (AMD EPYC, Intel Xeon).", "r²SCAN+rVV10 relaxation in VASP, 6 runs (96 to 104 atoms): 165 to 454 s each on 16 vCPUs (AMD EPYC, Intel Xeon).", "r²SCAN response to a field in VASP, 4 runs (96 to 97 atoms): 654 to 817 s each on 16 vCPUs (AMD EPYC).", "r²SCAN+rVV10 force constants in VASP, 4 runs (96 to 97 atoms): 435 to 624 s each on 16 vCPUs (AMD EPYC).", "r²SCAN+rVV10 elastic constants in VASP, 6 runs (96 to 104 atoms): 711 to 1,168 s each on 16 vCPUs (AMD EPYC, Intel Xeon).", "HSE06 levels in VASP, 4 runs (96 to 97 atoms): 99 to 125 s each on 16 vCPUs (AMD EPYC).", "r²SCAN optical spectrum in VASP, 4 runs (96 to 97 atoms): 346 to 657 s each on 16 vCPUs (AMD EPYC, Intel Xeon)."]}